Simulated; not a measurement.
{"formula": "Zr2Pd4Al3", "space_group": "C2/m", "property": "plasma frequency and Fermi velocity", "method": {"name": "r²SCAN", "program": "The DFT code and BoltzTraP2 26.3.1", "known_error": "In our tests on 28 metals, its plasma frequencies missed the measured ones by 13% in the median and were mostly too high, most of all in the magnets Fe and FeSn, at 1.7 and 2.6 times the measured."}, "notes": ["BoltzTraP2 interpolated the bands from 8222 irreducible k-points. The sums over the Fermi surface are at 300 K, without spin–orbit coupling. The plasma frequency is Drude's, unscreened. All electrons are taken to have one mean free path λ, which isn't calculated. Correlations that make electrons heavier are left out."], "values": {"plasma_frequency_eV": 3.08, "rms_fermi_velocity_1e5_m_per_s": 3.61, "resistivity_times_mean_free_path_1e-16_ohm_m2": 20.1, "lowest_plasma_frequency_eV": 2.86, "highest_plasma_frequency_eV": 3.27, "resistivity_times_mean_free_path_along_best_axis_1e-16_ohm_m2": 17.3, "resistivity_times_mean_free_path_along_worst_axis_1e-16_ohm_m2": 22.8}, "structure": {"cell": {"a": 7.946, "b": 4.585, "c": 8.392, "beta": 99.14}, "sites": [["Zr", "4i", 0.3719, 0, 0.2317], ["Pd", "4i", 0.0508, 0, 0.3419], ["Pd", "4i", 0.3027, 0, 0.9062], ["Al", "2a", 0, 0, 0], ["Al", "4i", 0.2706, 0, 0.592]], "relaxed_in": "r²SCAN", "starting_structure": "a calculated one from the Alexandria database"}, "ground_state": {"method": "r²SCAN", "program": "dft", "energy_above_hull_meV_per_atom": 97, "magnetic_order": "none"}, "notes_on_the_results": {"notes": ["The plasma frequency is 3.27 eV at 16° from the normal to the ab plane, 3.11 along b and 2.86 at 16° from a, with a root mean square of 3.08. On their own k-mesh, these sums have 0.47 states per eV and atom at the Fermi level.", "The resistivity times λ is 17.3 × 10⁻¹⁶ Ω m² at 11° from the normal to the ab plane, 20.9 along b and 22.8 at 11° from a, with a harmonic mean of 20.1."]}, "run_times": {"this_property": ["r²SCAN single point with band energies, 15 runs (9 atoms, 300 k-points): from 5 s (bands at 141 k-points) to 56 s (bands at 1,371 k-points) on 16 vCPUs, summing to 5.1 min.", "BoltzTraP2, band interpolation and Boltzmann transport, 4 runs (9 atoms, 5 bands): from 3 s (141 irreducible k-points) to 44 s (2,858 irreducible k-points) on 4 vCPUs (AMD EPYC), summing to 61 s.", "BoltzTraP2, band interpolation and Boltzmann transport (9 atoms, 5 bands, 8,222 irreducible k-points): 2.4 min on 32 vCPUs (AMD EPYC).", "Together these used 2.7 vCPU-hours."]}}